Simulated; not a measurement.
{"formula": "K3AgMn2Br8", "space_group": "P-3m1", "property": "electric field gradients and quadrupole couplings", "method": {"name": "r²SCAN+U+rVV10 (U = 1.7 eV on Mn)", "program": "dft", "known_error": "In our tests on 74 crystals, none a known magnet or with a U, 83 quadrupole couplings lay typically 10% from the measured ones, but small ones can be far off, and in four salts with nearly degenerate d orbitals Fe's Mössbauer splittings were mostly 1.6 to 3 times too large."}, "notes": ["The gradients are for atoms at rest. Vzz is the tensor's principal value of largest size. A coupling is the size of eQVzz/h, for the isotope's tabulated quadrupole moment Q (Stone, IAEA, INDC(NDS)-0833, 2021). A site's number counts its element's sites in the structure's order.", "The gradients are those of the magnetic state, whose order, uneven filling of the orbitals or slight distortion can give a site a gradient or an asymmetry that the structure's symmetry forbids. Where it makes a site's atoms differ, the largest is given. An NQR line leaves out the hyperfine field of that order, which would split it.", "The remaining notes are on the crystal's structure and ground state.", "In our tests on five chlorides and bromides, the gap in r²SCAN with a U was up to 1.5 eV too narrow.", "r²SCAN+U+rVV10 can choose the wrong magnetic order, or give one to a crystal that really has none."], "values": {"sites": {"K1": {"Vzz_1e21_V_per_m2": -1.18, "asymmetry": 0.0, "isotope": "39K", "quadrupole_coupling_size_MHz": 1.72, "highest_NQR_line_MHz": 0.858}, "K2": {"Vzz_1e21_V_per_m2": -1.63, "asymmetry": 0.0, "isotope": "39K", "quadrupole_coupling_size_MHz": 2.37, "highest_NQR_line_MHz": 1.19}, "Ag": {"Vzz_1e21_V_per_m2": -1.42, "asymmetry": 0.0}, "Mn": {"Vzz_1e21_V_per_m2": -3.54, "asymmetry": 0.0, "isotope": "55Mn", "quadrupole_coupling_size_MHz": 28.2, "highest_NQR_line_MHz": 8.47}, "Br1": {"Vzz_1e21_V_per_m2": 16.2, "asymmetry": 0.0, "Vzz_axis": "along c (towards a neighbouring Mn)", "isotope": "79Br", "quadrupole_coupling_size_MHz": 121, "highest_NQR_line_MHz": 60.4}, "Br2": {"Vzz_1e21_V_per_m2": 18.0, "asymmetry": 0.24, "Vzz_axis": "along its bonds to Ag and Mn", "isotope": "79Br", "quadrupole_coupling_size_MHz": 134, "highest_NQR_line_MHz": 67.8}}}, "structure": {"cell": {"a": 7.597, "c": 9.321}, "sites": [["K", "1a", 0, 0, 0], ["K", "2d", "1/3", "2/3", 0.409], ["Ag", "1b", 0, 0, 0.5], ["Mn", "2d", "1/3", "2/3", 0.8154], ["Br", "2d", "1/3", "2/3", 0.076], ["Br", "6i", 0.1635, 0.8365, 0.6925]], "relaxed_in": "r²SCAN+U+rVV10 (U = 1.7 eV on Mn)", "starting_structure": "a calculated one from the Alexandria database"}, "ground_state": {"method": "r²SCAN+U+rVV10", "program": "dft", "energy_above_hull_meV_per_atom": 94, "magnetic_order": "antiferromagnetic"}, "notes_on_the_results": {"notes": ["By Löwdin's projections, Br1's p orbital along the axis of Vzz holds 1.80 electrons, and the two across it 1.95 each on average; Br2's p orbital along the axis of Vzz holds 1.79 electrons, and the two across it 1.94 each on average. These counts move charge from anions to cations, so they compare only between sites with like neighbours, and to about 0.03 electron. In our tests an imbalance of under 0.2 electron followed the gradient poorly."]}, "run_times": {"this_property": ["r²SCAN+U+rVV10 single point with electric field gradients (28 atoms, 72 k-points, spin-polarised): 1.8 min on 16 vCPUs (Intel Xeon).", "r²SCAN+U+rVV10 single point (28 atoms, 72 k-points, spin-polarised): 1.7 min on 16 vCPUs (Intel Xeon).", "Together these used 55 vCPU-minutes."]}}